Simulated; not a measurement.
{"formula": "YScPdAg", "space_group": "P4mm", "property": "Bader charges", "method": {"name": "r²SCAN, with Bader's analysis of the density", "program": "our DFT code", "known_error": "In our tests on over 100 crystals, our DFT code's and VASP's mean charges of an element differed by 0.01 e in the median, and by about 0.3 e at most, in perchlorates, where our DFT code's match a calculation with all the electrons."}, "notes": ["A Bader charge is not an oxidation state: in a salt it's usually smaller, and in an alloy it also counts how the atoms share the space.", "Our own script averages the atoms' charges, and gives any maximum of the density on a bond between two like atoms of a non-metal or metalloid to those atoms.", "Electrons between the atoms, as in an electride, count as an atom's unless the density has a maximum there."], "values": {"mean_charges_e": {"Y": 1.6, "Sc": 1.57, "Pd": -1.75, "Ag": -1.42}, "mean_basin_volumes_Å3": {"Y": 16.4, "Sc": 11.6, "Pd": 27.2, "Ag": 27.7}}, "structure": {"cell": {"a": 3.44, "c": 6.999}, "sites": [["Y", "1a", 0, 0, 0], ["Sc", "1a", 0, 0, 0.4764], ["Pd", "1b", 0.5, 0.5, 0.2645], ["Ag", "1b", 0.5, 0.5, 0.713]], "relaxed_in": "r²SCAN", "starting_structure": "a calculated one from the Alexandria database"}, "ground_state": {"method": "r²SCAN", "program": "our DFT code", "energy_above_hull_meV_per_atom": 33, "magnetic_order": "none"}, "run_times": {"this_property": ["Our DFT code, r²SCAN single point with Bader charges (4 atoms, 2,560 k-points): 28 s on 4 vCPUs (AMD EPYC)."]}}